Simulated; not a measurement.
{"formula": "Cs2CaCe2Se6", "space_group": "C2/m", "property": "relaxed structure and formation energy", "method": {"name": "r²SCAN+rVV10", "program": "dft", "known_error": "On compounds with a large volume per atom in our tests, it missed measured formation enthalpies by 0.06 eV per atom and volumes by 1.7% on average. Its competing phases and elements may have used any of our builds. Put on one zero, their energies agreed within 0.13 meV per atom in nine of ten, but about one magnetic run in fifty ended in another state."}, "notes": ["A learned potential took the relaxation's first steps, and DFT finished it. No distortion of lower symmetry was looked for, except any that an order of spins or orbitals brings, so the crystal may be unstable against one.", "The hull is built from a list of measured and predicted phases of these elements, in the same method. Most of those were relaxed by a learned potential and then loosely by DFT, which in a few left the potential's cell as it was.", "A label such as Se1 counts that element's sites, in the structure's order.", "The formation energy is relative to bcc Cs, fcc Ca, fcc Ce and trigonal Se.", "Our list of phases has no other structure of this formula, so none was compared.", "r²SCAN leaves the 4f electron of trivalent Ce at the Fermi level, which can make an insulator a metal. A partly filled 4f shell has several states in r²SCAN, and a calculation can end in one that is up to 0.1 eV per atom above the lowest.", "The gap in r²SCAN+rVV10 is typically 20 to 30% too narrow, by our tests."], "caution": "Some of these results are doubtful; see the notes after them.", "structure": {"cell": {"a": 7.333, "b": 12.734, "c": 8.735, "beta": 105.53}, "sites": [["Cs", "4g", 0, 0.1621, 0], ["Ca", "2c", 0, 0, 0.5], ["Ce", "4h", 0, 0.3339, 0.5], ["Se", "4i", 0.2872, 0, 0.3157], ["Se", "8j", 0.2311, 0.1733, 0.6835]], "relaxed_in": "r²SCAN+rVV10", "before_relaxation": {"source": "a calculated one from the Alexandria database", "space_group": "C2/m", "cell": {"a": 7.418, "b": 12.918, "c": 8.828, "beta": 105.63}, "sites": [["Cs", "4g", 0, 0.1624, 0], ["Ca", "2c", 0, 0, 0.5], ["Ce", "4h", 0, 0.3341, 0.5], ["Se", "4i", 0.2878, 0, 0.3182], ["Se", "8j", 0.2307, 0.1742, 0.6811]]}}, "values": {"formation_energy_eV_per_atom": -1.871, "energy_above_hull_meV_per_atom": 46, "cohesive_energy_eV_per_atom": 4.48, "band_gap_eV": 1.25, "gap_is_direct": false, "least_direct_gap_eV": 1.27, "density_g_per_cm3": 4.48, "volume_Å3_per_atom": 35.72, "magnetic_order": "none", "dimensions_of_bonding": 3, "is_polar": false, "nearest_neighbours_Å": {"Ce–Se": 2.86, "Ca–Se": 2.97, "Cs–Se": 3.61}, "neighbours": {"Cs": "6 Se (4 at 3.61 and 2 at 3.63 Å)", "Ca": "6 Se (2 at 2.97 and 4 at 2.98 Å) [CaSe₆ octahedron, angles 84 to 96°]", "Ce": "6 Se at 2.86 Å [CeSe₆ octahedron, angles 84 to 94°]", "Se1": "2 Ce at 2.86 Å, 1 Ca at 2.97 Å and 2 Cs at 3.63 Å", "Se2": "2 Ce at 2.86 Å, 1 Ca at 2.98 Å and 2 Cs at 3.61 Å"}, "lowest_mixture_of_other_formulas": [{"formula": "Cs4CaCe3Se8", "space_group": "R-3m", "share_of_atoms": 0.485, "formation_energy_eV_per_atom": -1.964, "structure_is_from": "Alexandria"}, {"formula": "CsCe2Se6", "space_group": "Immm", "share_of_atoms": 0.273, "formation_energy_eV_per_atom": -1.599, "structure_is_by_analogy": true}, {"formula": "CaSe", "space_group": "Fm-3m", "share_of_atoms": 0.121, "formation_energy_eV_per_atom": -2.337, "structure_is_from": "the Materials Project"}, {"formula": "CsCeSe2", "space_group": "R-3m", "share_of_atoms": 0.121, "formation_energy_eV_per_atom": -2.023, "structure_is_by_analogy": true}], "energy_above_that_mixture_meV_per_atom": 46}, "notes_on_the_results": {"notes": ["Through its 6 Se, Ca shares edges with 6 Ce. Through its 6 Se, Ce shares edges with 3 Ca and 3 Ce. That count leaves out Cs.", "No moments survive from a start with parallel spins.", "The band gap is indirect, from the zone-boundary point k = (0.5, 0.5, 0) to the zone-boundary point k = (0, 0, 0.5). The least direct gap lies at the zone-boundary point k = (0.5, 0.5, 0). Here k is in the reciprocal axes of the conventional cell.", "Its Ce comes out tetravalent, with no moment, which is doubtful in a compound without N, O, F or Cl: in our tests Ce was trivalent in all 30 such compounds that had a gap and a measured structure, though most of their formulas ask for that. So the real crystal, if it exists, may have moments on Ce, and then a narrower gap or none, whatever the method's usual error."]}, "run_times": {"relaxation_and_ground_state": ["The learned potential PET-MAD, first guess at the structure, which DFT may not use (11 atoms): 13 s on 4 vCPUs (Intel Xeon).", "r²SCAN+rVV10 single point (11 atoms, 3×3×3 k-mesh, spin-polarised): 17 s on 4 vCPUs (AMD EPYC).", "r²SCAN+rVV10 relaxation, 2 runs (11 atoms): 10 s (3×3×3 k-mesh, 5 steps) and 16 s (100 k-points, 2 steps) on 16 vCPUs.", "r²SCAN+rVV10 single point with band energies, 2 runs (11 atoms, 30 k-points): 8 s (bands at 41 k-points) and 18 s (bands at 77 k-points) on 16 vCPUs.", "Together these used 16 vCPU-minutes."]}}